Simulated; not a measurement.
{"formula": "Ba2SnGeSe5", "space_group": "Cmc2_1", "property": "Mössbauer parameters", "of": {"nucleus": "119Sn"}, "method": {"name": "r²SCAN+rVV10", "program": "dft", "known_error": "In our tests its isomer shifts missed 27 measured ones by 0.12 mm/s on average, and its splittings were typically a quarter off, and too large for tin(II)."}, "notes": ["The parameters are for atoms at rest. Velocities are for the γ ray of 23.87 keV. The splitting has the sign of eQVzz, for the excited level's tabulated quadrupole moment Q of −132 mb (Stone, IAEA, INDC(NDS)-0833, 2021).", "The isomer shift is against CaSnO₃ or SnO₂, from the density at the nucleus by a straight line that is fitted to the measured shifts of 27 sites. How well it ranks similar crystals hasn't been tested.", "Spin–orbit coupling is left out, which can move the gradients at and beside Sn. In our tests it moved some heavy elements' by next to nothing, and Bi's in Bi₂Se₃ by over half."], "structure": {"cell": {"a": 4.332, "b": 18.647, "c": 13.192}, "sites": [["Ba", "4a", 0, 0.1196, 0], ["Ba", "4a", 0, 0.1276, 0.3554], ["Sn", "4a", 0, 0.205, 0.6502], ["Ge", "4a", 0, 0.4432, 0.263], ["Se", "4a", 0, 0.0267, 0.6765], ["Se", "4a", 0, 0.2942, 0.0089], ["Se", "4a", 0, 0.3204, 0.3149], ["Se", "4a", 0, 0.3472, 0.6759], ["Se", "4a", 0, 0.4963, 0.9205]], "relaxed_in": "r²SCAN+rVV10", "starting_structure": "a calculated one from the Alexandria database"}, "values": {"sites": {"Sn": {"isomer_shift_mm_per_s": 3.27, "quadrupole_splitting_mm_per_s": 0.75, "Vzz_1e21_V_per_m2": -9.0, "asymmetry": 0.11, "Vzz_axis": "along b (towards a neighbouring Se)"}}}, "ground_state": {"method": "r²SCAN+rVV10", "program": "dft", "energy_above_hull_meV_per_atom": 52, "magnetic_order": "none"}, "notes_on_the_results": {"notes": ["By Löwdin's projections, Sn's valence shell holds 1.75 s and 1.79 p electrons, of which the p orbital along the axis of Vzz holds 0.63 electrons, and the two across it 0.58 each on average. These counts move charge from anions to cations, so they compare only between sites with like neighbours, and to about 0.03 electron. In our tests an imbalance of under 0.2 electron followed the gradient poorly. In a few test crystals an s electron was worth about +3.6 mm/s of shift, and a p electron −0.4."]}, "run_times": {"this_property": ["r²SCAN+rVV10 single point with electric field gradients, 2 runs (18 atoms): 54 s (180 k-points) and 77 s (432 k-points) on 16 vCPUs (AMD EPYC).", "r²SCAN+rVV10 single point (18 atoms, 180 k-points): 65 s on 16 vCPUs (AMD EPYC).", "Together these used 52 vCPU-minutes."]}}